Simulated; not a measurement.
{"formula": "Ba2GdSbO6", "space_group": "R-3", "property": "band gap", "method": {"name": "HSE06, without phonons or spin–orbit coupling, but for the values that name the coupling", "program": "dft", "known_error": "In our tests on crystals other than halides to which it gave 4 to 6 eV, HSE06 missed 14 measured band gaps by 0.4 eV on average, nearly always too narrow, and 28 edges of absorption by as much, either way."}, "notes": ["That is with the moments along c, and is only an estimate, since a magnet's band edges may be other states in the two methods.", "The remaining notes are on the crystal's structure and ground state.", "r²SCAN can choose the wrong magnetic order, or give one to a crystal that really has none."], "caution": "The crystal's structure or ground state is in some doubt; see the notes after the results.", "values": {"band_gap_eV": 5.66, "gap_type": "direct", "valence_top_at": "Γ", "conduction_bottom_at": "Γ", "least_direct_gap_eV": 5.66, "band_gap_with_spin_orbit_eV": 5.64}, "measured": ["Measured on Ba2GdSbO6 (Fm-3m): band gap 4.46 eV (UV-Vis reflectance)."], "structure": {"cell": {"a": 6.009, "c": 14.685}, "sites": [["Ba", "6c", 0, 0, 0.2502], ["Gd", "3a", 0, 0, 0], ["Sb", "3b", 0, 0, 0.5], ["O", "18f", 0.0215, 0.4874, 0.2449]], "relaxed_in": "r²SCAN", "starting_structure": "a calculated one from the Alexandria database"}, "ground_state": {"method": "r²SCAN", "program": "dft", "energy_above_hull_meV_per_atom": 0, "band_gap_eV": 4.62, "band_gap_with_spin_orbit_eV": 4.6, "magnetic_order": "ferromagnetic", "kind_of_order_is_decided_in_this_method": false}, "notes_on_the_results": {"notes": ["Both edges belong to the majority spin.", "The gap with spin–orbit coupling is HSE06's, less the 0.02 eV that the coupling takes from the gap in r²SCAN on this structure.", "The remaining notes are on the crystal's structure and ground state.", "The magnetic order is undecided, since the lowest states are too close to rank with confidence.", "The gap depends on the order: in r²SCAN and on the same k-points, another state, with opposed spins and no net moment, has a gap that is 0.11 eV wider."]}, "run_times": {"this_property": ["HSE06 single point with band energies (10 atoms, 50 k-points, bands at 4 k-points, spin-polarised): 38 s on 16 vCPUs (Intel Xeon)."]}}